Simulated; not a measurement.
{"formula": "MgS", "space_group": "F-43m", "property": "point defect", "of": {"defect": "O on S's site"}, "method": {"name": "DD-RSH-CAM supercell at one k-point, with the atoms held where r²SCAN left them after a search in PBEsol, and corrected for its size", "program": "VASP 6.6.1, with our DFT code for the band gap and the permittivities, and pydefect 0.10.1 for the correction", "known_error": "This sort of defect wasn't checked systematically, but donors' levels deeper than 0.1 eV were 0.4 eV from measured ones on average, and anion vacancies' 0.2 eV."}, "notes": ["An electron that might trap itself beside it wasn't sought. Only the nearest neighbours are listed, so longer bonds may be left out.", "The remaining notes are on the crystal's structure and ground state.", "The gap in r²SCAN is typically 20 to 30% too narrow, by our tests."], "caution": "Some of these results are doubtful; see the notes after them.", "values": {"host_band_gap_eV": 5.6, "stable_charges": [2, 1, 0, -1], "transition_levels": [{"charges": "+2/+1", "above_valence_band_eV": 0.48, "below_conduction_band_eV": 5.12}, {"charges": "+1/0", "above_valence_band_eV": 0.56, "below_conduction_band_eV": 5.05}, {"charges": "0/-1", "above_valence_band_eV": 5.56, "below_conduction_band_eV": 0.04}]}, "structure": {"cell": {"a": 5.663}, "sites": [["Mg", "4a", 0, 0, 0], ["S", "4c", 0.25, 0.25, 0.25]], "relaxed_in": "r²SCAN", "starting_structure": "a calculated one from the Open Quantum Materials Database"}, "ground_state": {"method": "r²SCAN", "program": "our DFT code", "energy_above_hull_meV_per_atom": 31, "magnetic_order": "none"}, "notes_on_the_results": {"notes": ["Charges from +2 to −2 were calculated, in a supercell of 54 atoms whose images lie 12.0 Å apart. There, at one mean-value k-point, away from Γ, VASP relaxed 16 defect structures with PBEsol, and then, with r²SCAN, the best at each charge that the defect held. A relaxation stops, often at its first step in the second functional, once it is predicted to gain under 4 meV more in the first or 8 meV in the second, and that gain is counted. One that runs out of steps may have up to 50 meV left. The size correction (after Kumagai and Oba) uses a static permittivity of 6.2.", "VASP then ran DD-RSH-CAM on five of the defect's structures and on the perfect cell, with the atoms held. Those are the states that were stable in r²SCAN or might become so, and the hybrid hasn't tested any other charge. The valence-band top is the perfect cell's highest level, moved by r²SCAN's step from its k-point to the true top, and the gap of 5.6 eV is DD-RSH-CAM's by our DFT code. DD-RSH-CAM's share of exact exchange falls from 100% at short range to 27% at long range, which is the inverse of the crystal's electronic permittivity, and is half way between at 0.4 Å.", "As the Fermi level rises through the gap, the defect's charge goes from +2 to +1, then 0, then −1. (+2/+1) lies 0.48 eV above the valence-band top and 5.12 eV below the conduction-band bottom. (+1/0) lies 0.56 eV above the valence-band top and 5.05 eV below the conduction-band bottom. (0/−1) lies 5.56 eV above the valence-band top and 0.04 eV below the conduction-band bottom.", "Counting from the valence-band top, the study from r²SCAN's energies, in HSE06's gap of 4.5 eV, has (+1/0) at 0.41 eV. That puts (+1/0) 4.11 eV below HSE06's conduction-band bottom. That study's energy at a charge of +1 isn't plain r²SCAN's, whose self-interaction tends to spread a carrier. The trapped hole's energy is taken from its orbital, as calculated in the same structure without that carrier.", "At a charge of 0, it has 4 Mg at 2.11 Å, where S had 4 Mg at 2.45 Å. At a charge of −1, with one unpaired electron and 49% of the atoms' spin on four Mg and two S, it has 4 Mg at 2.06 Å, where S had 4 Mg at 2.45 Å. At a charge of +1, with one unpaired electron and 65% of the atoms' spin on one S, it has 4 Mg at 2.04 to 2.11 Å, where S had 4 Mg at 2.45 Å. At a charge of +2, it has 1 S at 1.77 Å and 3 Mg at 2.22 to 2.32 Å, where S had 4 Mg at 2.45 Å (of which 1 Mg is now 4.12 Å away), and lies 1.2 Å off the site, and one S atom has moved 1.2 Å towards the defect's site.", "At a charge of +2, DD-RSH-CAM leaves a force of 1.3 eV/Å, net of any in the perfect cell, on an atom, so that state might gain up to some tenths of an eV by relaxing. With self-interaction taken out, the study in r²SCAN traps a hole 0.41 eV from the valence-band top, at a charge of +1. Methods can differ by half an eV or more on such a carrier, even on one structure.", "The charge +1 is stable by only 0.04 eV, which is within this method's error, so it may not be stable at all. The level (0/−1) lies so near the conduction-band bottom that the charge −1 may not be stable. In the study in r²SCAN, the last hole at a charge of +2 is bound hardly more deeply, if at all, than one that traps itself in the perfect crystal, which gains 0.23 eV with its self-interaction avoided. So it may belong or pass to the host, and that charge may not be stable.", "The remaining notes are on the crystal's structure and ground state.", "The crystal lies 31 meV per atom above another structure of this formula, a measured one (COD 9008672) in space group Fm-3m."]}, "run_times": {"this_property": ["Our DFT code, r²SCAN DFPT permittivity and Born charges with their ground state (2 atoms, 6×6×6 k-mesh, further k-points of its own for the field's response): 6 s on 4 vCPUs (Intel Xeon Platinum 8488C).", "Our DFT code, RPA@r²SCAN dielectric matrix at one q-point with its ground state (2 atoms, 2×2×2 k-mesh, 407 empty bands, 150 eV screening cutoff): 2 s on 4 vCPUs (AMD EPYC).", "Our DFT code, DD-RSH-CAM single point (2 atoms, 5×5×5 k-mesh): 3 s on 16 vCPUs (AMD EPYC).", "Our DFT code, DD-RSH-CAM's screened stand-in single point with band energies (2 atoms, 5×5×5 k-mesh, bands at 2 k-points): 5 s on 16 vCPUs (AMD EPYC).", "Our DFT code, r²SCAN single point (2 atoms, 6×6×6 k-mesh): 3 s on 4 vCPUs (Intel Xeon Platinum 8488C).", "Our DFT code, HSE06 single point with band energies (2 atoms, 5×5×5 k-mesh, bands at 2 k-points): 6 s on 16 vCPUs (AMD EPYC).", "Our DFT code, r²SCAN single point with band energies (2 atoms, 7×7×7 k-mesh, bands at 4 k-points): 3 s on 4 vCPUs (AMD EPYC 9R45).", "Our DFT code, r²SCAN DFPT Γ-point phonons, permittivity and Born charges with their ground state (2 atoms, 6×6×6 k-mesh, further k-points of its own for the field's response): 6 s on 4 vCPUs (Intel Xeon 6975P-C).", "pydefect, finite-size charge corrections, 23 runs: 1 to 3 s each on 4 vCPUs (AMD EPYC), summing to 50 s.", "Its runs, timed or not, include those on the perfect crystal, and the semilocal search for the defect's structures."]}}